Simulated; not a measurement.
{"formula": "CsCo2SbBr8", "space_group": "R-3", "property": "Bader charges", "method": {"name": "r²SCAN+U+rVV10 (U = 2.3 eV on Co), with Bader's analysis of the density", "program": "our DFT code", "known_error": "In our tests on over 100 crystals, our DFT code's and VASP's mean charges of an element differed by 0.01 e in the median, and by about 0.3 e at most, in perchlorates, where our DFT code's match a calculation with all the electrons."}, "notes": ["Sites are numbered by element in the order of the structure's list, and are given only where an element's atoms differ by 0.05 e or more.", "A Bader charge is not an oxidation state: in a salt it's usually smaller, and in an alloy it also counts how the atoms share the space.", "Our own script averages the atoms' charges, and gives any maximum of the density on a bond between two like atoms of a non-metal or metalloid to those atoms.", "The values leave out spin–orbit coupling.", "The remaining notes are on the crystal's structure and ground state.", "In our tests on five chlorides and bromides, the gap in r²SCAN with a U was up to 1.5 eV too narrow.", "With spin–orbit coupling a gap in r²SCAN+U+rVV10 is usually too narrow, so it needn't be nearer the real one than the gap without.", "r²SCAN+U+rVV10 can choose the wrong magnetic order, or give one to a crystal that really has none."], "values": {"mean_charges_e": {"Cs": 0.87, "Co": 1.08, "Sb": 1.45, "Br": -0.56}, "charges_of_unlike_sites_e": {"Br1": -0.61, "Br2": -0.54}, "mean_basin_volumes_Å3": {"Cs": 39.1, "Co": 14.1, "Sb": 20.5, "Br": 36.7}}, "structure": {"cell": {"a": 6.747, "c": 29.023}, "sites": [["Cs", "3a", 0, 0, 0], ["Co", "6c", 0, 0, 0.2491], ["Sb", "3b", 0, 0, 0.5], ["Br", "6c", 0, 0, 0.3298], ["Br", "18f", -0.0017, 0.3158, 0.8892]], "relaxed_in": "r²SCAN+U+rVV10 (U = 2.3 eV on Co)", "starting_structure": "a calculated one from the Alexandria database"}, "ground_state": {"method": "r²SCAN+U+rVV10", "program": "our DFT code", "energy_above_hull_meV_per_atom": 66, "magnetic_order": "antiferromagnetic"}, "run_times": {"this_property": ["Our DFT code, r²SCAN+U+rVV10 single point with Bader charges (12 atoms, 108 k-points, spin-polarised): 70 s on 16 vCPUs (Intel Xeon)."]}}